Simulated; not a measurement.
{"formula": "Ca2Zn6Ga", "space_group": "P-3m1", "property": "orbital make-up of the electronic states", "method": {"name": "r²SCAN, with Löwdin's projections of the states", "program": "our DFT code", "known_error": "In our tests on 61 crystals, our DFT code and VASP agreed within 0.05 eV on a centre and 1 point on a share nine times in ten, but another choice of orbitals often changes a share by 10 to 60% of itself, and typically moves a centre by 0.1 eV, or by 0.3 for an early metal's d and 0.7 for a metal's p."}, "notes": ["Our DFT code projects the states on free atoms' orbitals, made orthogonal by Löwdin's method, and our own script averages over energy, so counts and shares are approximate.", "A shell's centre is the mean energy of the middle 80% of its filled states, over all its element's atoms, and its marks are the means around their 10% and 90% points. Its count includes its share of the bonds, so a formally empty shell has one too.", "In our tests against measurement (in arXiv:1505.05245 and arXiv:2007.11150), r²SCAN put the d states of Zn and Cd 1.6 to 3.2 eV too high.", "Energies are from the Fermi level, and states are counted down to −17 eV. A shell may have gaps between its marks, so its centre is a mean and needn't be a level. Weight in a distant band can pull a mark far out, and the centre too.", "Densities of states are of both spins, and are converged to about 5%, except beside narrow peaks and in dips. Those at the Fermi level are averaged over about 0.1 eV, so beside a steep edge they take in its tail.", "The empty d shell of Ca is projected on for the shares, and not for the counts.", "The d shell of Ca is wide enough to take in part of the neighbours' states, so its weight at the Fermi level can be too high."], "caution": "Some of these results are doubtful; see the notes after them.", "values": {"filled_shells": {"Zn 3d": {"electrons_per_atom": 10.0, "centre_eV": -7.56, "lower_mark_eV": -8.0, "upper_mark_eV": -7.1}, "Ga 4s": {"electrons_per_atom": 1.6, "centre_eV": -6.41, "lower_mark_eV": -8.8, "upper_mark_eV": -2.4}, "Ga 4p": {"electrons_per_atom": 3.7, "centre_eV": -2.52, "lower_mark_eV": -6.3, "upper_mark_eV": -0.5}}, "states_at_the_fermi_level_per_eV_per_atom": 0.34, "mean_states_per_eV_per_atom_in_ranges_from_the_fermi_level": {"−1.5 to 0 eV": 0.37, "−0.3 to 0 eV": 0.39, "0 to 0.3 eV": 0.33, "0 to 1.5 eV": 0.38}, "shares_at_the_fermi_level_percent": {"Ca 3d": 29, "Ga 4p": 15, "Zn 3d": 1, "Ga 4s": 1, "the rest": 54}, "states_at_the_fermi_level_per_eV_per_atom_of_its_element": {"Ca 3d": 0.44, "Zn 3d": 0.007, "Ga 4s": 0.034, "Ga 4p": 0.45}}, "structure": {"cell": {"a": 5.606, "c": 6.048}, "sites": [["Ca", "2d", "1/3", "2/3", 0.1348], ["Zn", "6i", 0.1762, 0.8238, 0.6563], ["Ga", "1a", 0, 0, 0]], "relaxed_in": "r²SCAN", "starting_structure": "a calculated one from the Alexandria database"}, "ground_state": {"method": "r²SCAN", "program": "our DFT code", "energy_above_hull_meV_per_atom": 63, "magnetic_order": "none"}, "notes_on_the_results": {"notes": ["Within 1.5 eV of the Fermi level the density of states, per eV and atom and averaged over about 0.1 eV, is highest (0.45) at −0.70 eV. Within 1.5 eV of the Fermi level it is lowest (0.29) at −0.95 eV.", "The rest of the states lies in shells that aren't named, such as most elements' outer s, or in no orbital, as between the atoms. At the Fermi level it is so large that the named shells are a poor description. Most metals' empty p shells aren't projected on, so their neighbours' counts and shares take in part of that weight."]}, "run_times": {"this_property": ["Our DFT code, r²SCAN single point with density of states, 2 runs (9 atoms, 384 k-points, 2,156-point k-mesh for the density of states): 14 to 17 s each on 16 vCPUs (AMD EPYC).", "Of these, the runs added for the analysis of the shells (methods run: r²SCAN) used 3.7 vCPU-minutes.", "Of these, the runs added for the analysis of the Fermi level (methods run: r²SCAN) used 4.5 vCPU-minutes.", "A calculation may also rest on runs that weren't added for it."]}}